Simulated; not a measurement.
{"formula": "Au6Ga2Al", "space_group": "C2/m", "property": "Bader charges", "method": {"name": "r²SCAN, with Bader's analysis of the density", "program": "our DFT code", "known_error": "In our tests on over 100 crystals, our DFT code's and VASP's mean charges of an element differed by 0.01 e in the median, and by about 0.3 e at most, in perchlorates, where our DFT code's match a calculation with all the electrons."}, "notes": ["Sites are numbered by element in the order of the structure's list, and are given only where an element's atoms differ by 0.05 e or more.", "A Bader charge is not an oxidation state: in a salt it's usually smaller, and in an alloy it also counts how the atoms share the space.", "Our own script averages the atoms' charges, and gives any maximum of the density on a bond between two like atoms of a non-metal or metalloid to those atoms.", "Electrons between the atoms, as in an electride, count as an atom's unless the density has a maximum there.", "The values leave out spin–orbit coupling."], "structure": {"cell": {"a": 11.667, "b": 4.617, "c": 7.508, "beta": 127.48}, "sites": [["Au", "4i", 0.162, 0, 0.851], ["Au", "4i", 0.2933, 0, 0.3289], ["Au", "4i", 0.4949, 0, 0.1805], ["Ga", "4i", 0.1313, 0, 0.467], ["Al", "2a", 0, 0, 0]], "relaxed_in": "r²SCAN", "starting_structure": "a calculated one from the Alexandria database"}, "values": {"mean_charges_e": {"Au": -0.54, "Ga": 0.68, "Al": 1.88}, "charges_of_unlike_sites_e": {"Au1": -0.42, "Au2": -0.6, "Au3": -0.6}, "mean_basin_volumes_Å3": {"Au": 21.2, "Ga": 13.3, "Al": 6.8}}, "ground_state": {"method": "r²SCAN", "program": "our DFT code", "energy_above_hull_meV_per_atom": 63, "magnetic_order": "none"}, "run_times": {"this_property": ["Our DFT code, r²SCAN single point with Bader charges (9 atoms, 576 k-points): 17 s on 16 vCPUs (AMD EPYC)."]}}